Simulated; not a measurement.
{"formula": "Ba2NiAuAs2", "space_group": "P-6m2", "property": "relaxed structure and formation energy", "method": {"name": "r²SCAN+rVV10", "program": "dft"}, "notes": ["A learned potential took the relaxation's first steps, and DFT finished it. No distortion of lower symmetry was looked for, except any that an order of spins or orbitals brings, so the crystal may be unstable against one.", "The values with spin–orbit coupling rest on a further run, with no atom moved. All the others leave it out.", "The hull is built from a list of measured and predicted phases of these elements, in the same method. Most of those were relaxed by a learned potential and then loosely by DFT, which in a few left the potential's cell as it was.", "In our tests the cohesive energies of 22 transition metals missed by 0.4 eV per atom on average, and a compound carries its elements' errors in proportion.", "The states at the Fermi level are averaged over about 0.1 eV.", "A label such as As1 counts that element's sites, in the structure's order.", "Our list of phases has no other structure of this formula, so none was compared."], "values": {"formation_energy_eV_per_atom": -0.913, "energy_above_hull_meV_per_atom": 79, "cohesive_energy_eV_per_atom": 4.13, "band_gap_eV": 0.0, "states_at_fermi_level_per_eV_per_atom": 0.4, "unenhanced_sommerfeld_coefficient_mJ_per_K2_per_mol_of_atoms": 0.95, "density_g_per_cm3": 7.37, "volume_Å3_per_atom": 25.55, "magnetic_order": "none", "formation_energy_with_spin_orbit_eV_per_atom": -0.917, "band_gap_with_spin_orbit_eV": 0.0, "states_at_fermi_level_with_spin_orbit_per_eV_per_atom": 0.39, "dimensions_of_bonding": 3, "is_polar": false, "nearest_neighbours_Å": {"Au–As": 2.51, "Ni–As": 2.51, "Ba–Ni": 3.36}, "neighbours": {"Ba": "3 Ni at 3.36 Å, 6 As (3 at 3.36 and 3 at 3.51 Å) and 3 Au at 3.51 Å [BaAs₆ octahedron, angles 76 to 102°]", "Ni": "3 As at 2.51 Å and 6 Ba at 3.36 Å [NiAs₃ trigonal plane]", "Au": "3 As at 2.51 Å and 6 Ba at 3.51 Å [AuAs₃ trigonal plane]", "As1": "3 Au at 2.51 Å and 6 Ba at 3.51 Å [AsAu₃Ba₆ tricapped trigonal prism]", "As2": "3 Ni at 2.51 Å and 6 Ba at 3.36 Å [AsNi₃Ba₆ tricapped trigonal prism]"}, "lowest_mixture_of_other_formulas": [{"formula": "BaAuAs", "space_group": "P6_3/mmc", "share_of_atoms": 0.5, "formation_energy_eV_per_atom": -1.08, "structure_is_from": "the Materials Project"}, {"formula": "Ba5As4", "space_group": "Cmce", "share_of_atoms": 0.286, "formation_energy_eV_per_atom": -1.375, "structure_is_by_analogy": true}, {"formula": "BaNi9As5", "space_group": "P6_3/mmc", "share_of_atoms": 0.119, "formation_energy_eV_per_atom": -0.496, "structure_is_from": "the Materials Project"}, {"formula": "Ni", "share_of_atoms": 0.095}], "energy_above_that_mixture_meV_per_atom": 79}, "structure": {"cell": {"a": 4.342, "c": 9.388}, "sites": [["Ba", "2g", 0, 0, 0.2383], ["Ni", "1c", "1/3", "2/3", 0], ["Au", "1f", "2/3", "1/3", 0.5], ["As", "1d", "1/3", "2/3", 0.5], ["As", "1e", "2/3", "1/3", 0]], "relaxed_in": "r²SCAN+rVV10", "before_relaxation": {"source": "a calculated one from the Open Quantum Materials Database", "space_group": "P-6m2", "cell": {"a": 4.409, "c": 9.541}, "sites": [["Ba", "2g", 0, 0, 0.2389], ["Ni", "1c", "1/3", "2/3", 0], ["Au", "1f", "2/3", "1/3", 0.5], ["As", "1d", "1/3", "2/3", 0.5], ["As", "1e", "2/3", "1/3", 0]]}}, "notes_on_the_results": {"notes": ["Through its 6 As, Ba shares faces with 2 Ba, edges with 6 Ba, 3 Ni and 3 Au, and corners with 12 Ba (Ba–As–Ba 136 to 138°), 3 Ni and 3 Au. Through its 3 As, Ni shares edges with 6 Ba, and corners with 6 Ba and 6 Ni (Ni–As–Ni 120°). Through its 3 As, Au shares edges with 6 Ba, and corners with 6 Ba and 6 Au (Au–As–Au 120°).", "The formation energy is relative to bcc Ba, ferromagnetic fcc Ni, fcc Au and grey As.", "Weak moments appear on a coarse mesh of k-points, but the finest leaves only a net 0.05 μB in its cell of 6 atoms, which counts as a trace."], "on_the_method": {"known_error": "On compounds with a large volume per atom in our tests, it missed measured formation enthalpies by 0.06 eV per atom and volumes by 1.7% on average. Its competing phases and elements may have used any of our builds. Put on one zero, their energies agreed within 0.13 meV per atom in nine of ten, but about one magnetic run in fifty ended in another state."}}, "run_times": {"relaxation_and_ground_state": ["The learned potential PET-OMat, first guess at the structure, which DFT may not use (6 atoms): 9 s on 4 vCPUs (AMD EPYC).", "r²SCAN+rVV10 single point, 7 runs: from 10 s (6 atoms, 256 k-points, light settings) to 46 s (6 atoms, 864 k-points, spin-polarised) on 4 vCPUs (AMD EPYC), summing to 2.6 min.", "r²SCAN+rVV10 single point, 2 runs (12 atoms, 128 k-points, spin-polarised, light settings): 22 to 23 s each on 16 vCPUs (AMD EPYC).", "r²SCAN+rVV10 relaxation, 2 runs (6 atoms, spin-polarised): 13 s (324 k-points, 5 steps) and 20 s (864 k-points, 4 steps) on 16 vCPUs (AMD EPYC).", "r²SCAN+rVV10 single point with band energies (6 atoms, 405 k-points, bands at 128 k-points): 31 s on 4 vCPUs (AMD EPYC).", "r²SCAN+rVV10 single point with density of states (6 atoms, 147 k-points, 1,176-point k-mesh for the density of states): 23 s on 4 vCPUs (AMD EPYC).", "r²SCAN+rVV10+SOC single point with density of states (6 atoms, 147 k-points, 1,176-point k-mesh for the density of states): 22 s on 16 vCPUs (AMD EPYC).", "Together these used 41 vCPU-minutes."]}}